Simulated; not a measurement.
{"formula": "RhZn5", "space_group": "Cmmm", "property": "relaxed structure and formation energy", "method": {"name": "r²SCAN", "program": "dft", "known_error": "On alloys and other crystals with few anions or none in our tests, it missed measured formation enthalpies by 0.05 eV per atom and volumes by 1.5% on average. Its competing phases and elements may have used any of our builds. Put on one zero, their energies agreed within 0.13 meV per atom in nine of ten, but about one magnetic run in fifty ended in another state."}, "notes": ["A learned potential took the relaxation's first steps, and DFT finished it. No distortion of lower symmetry was looked for, except any that an order of spins or orbitals brings, so the crystal may be unstable against one.", "The hull is built from a list of measured and predicted phases of these elements, in the same method. Most of those were relaxed by a learned potential and then loosely by DFT, which in a few left the potential's cell as it was.", "In our tests the cohesive energies of 22 transition metals missed by 0.4 eV per atom on average, and a compound carries its elements' errors in proportion.", "The states at the Fermi level are averaged over about 0.1 eV.", "A label such as Zn1 counts that element's sites, in the structure's order.", "The formation energy is relative to fcc Rh and hcp Zn."], "values": {"formation_energy_eV_per_atom": -0.251, "energy_above_hull_meV_per_atom": 39, "cohesive_energy_eV_per_atom": 2.38, "band_gap_eV": 0.0, "states_at_fermi_level_per_eV_per_atom": 0.28, "unenhanced_sommerfeld_coefficient_mJ_per_K2_per_mol_of_atoms": 0.65, "density_g_per_cm3": 8.72, "volume_Å3_per_atom": 13.64, "magnetic_order": "none", "dimensions_of_bonding": 3, "is_polar": false, "nearest_neighbours_Å": {"Rh–Zn": 2.65, "Zn–Zn": 2.65}, "neighbours": {"Rh": "12 Zn (4 at 2.65 and 8 at 2.68 Å) [cuboctahedron]", "Zn1": "4 Rh at 2.65 Å and 8 Zn (4 at 2.66 and 4 at 2.70 Å) [cuboctahedron]", "Zn2": "10 Zn at 2.65 to 2.75 Å and 2 Rh at 2.68 Å [cuboctahedron]", "Zn3": "10 Zn at 2.65 to 2.73 Å and 2 Rh at 2.68 Å [cuboctahedron]"}, "shortest_distances_of_other_pairs_Å": {"Rh–Rh": 3.72}, "lowest_mixture_of_other_formulas": [{"formula": "Rh2Zn11", "space_group": "I-43m", "share_of_atoms": 0.867, "formation_energy_eV_per_atom": -0.275, "structure_is_from": "the Materials Project"}, {"formula": "RhZn3", "space_group": "I4/mmm", "share_of_atoms": 0.133, "formation_energy_eV_per_atom": -0.386, "structure_is_from": "Alexandria"}], "energy_above_that_mixture_meV_per_atom": 39}, "structure": {"cell": {"a": 3.778, "b": 11.633, "c": 3.723}, "sites": [["Rh", "2a", 0, 0, 0], ["Zn", "2c", 0.5, 0, 0.5], ["Zn", "4i", 0, 0.3362, 0], ["Zn", "4j", 0, 0.1656, 0.5]], "relaxed_in": "r²SCAN", "before_relaxation": {"source": "a calculated one from the Alexandria database", "space_group": "Cmmm", "cell": {"a": 3.8, "b": 11.892, "c": 3.784}, "sites": [["Rh", "2a", 0, 0, 0], ["Zn", "2c", 0.5, 0, 0.5], ["Zn", "4i", 0, 0.3367, 0], ["Zn", "4j", 0, 0.1655, 0.5]]}}, "notes_on_the_results": {"notes": ["Another structure of this formula, one from Alexandria in space group Immm, lies 9 meV per atom below the crystal. That structure has a formation energy of −0.260 eV per atom and 13.6 Å³ per atom, and is listed with 12 atoms in its primitive cell. On its own mesh of k-points, that structure's gap is zero in r²SCAN.", "No lower state came from starting with parallel or opposed spins."]}, "run_times": {"relaxation_and_ground_state": ["The learned potential PET-MAD, first guess at the structure, which DFT may not use (6 atoms): 17 s on 4 vCPUs (Intel Xeon).", "r²SCAN single point, 10 runs: from 6 s (6 atoms, 450 k-points, light settings) to 16 s (12 atoms, 200 k-points, spin-polarised, light settings) on 4 vCPUs, summing to 1.9 min.", "r²SCAN single point, 2 runs (12 atoms, spin-polarised, light settings): 7 s (200 k-points) and 8 s (270 k-points) on 16 vCPUs (AMD EPYC).", "r²SCAN relaxation (6 atoms, 480 k-points, 7 steps): 28 s on 4 vCPUs (Intel Xeon).", "r²SCAN relaxation (6 atoms, 1,080 k-points, 6 steps): 12 s on 16 vCPUs (AMD EPYC).", "r²SCAN single point with band energies (6 atoms, 576 k-points, bands at 415 k-points): 7 s on 16 vCPUs (AMD EPYC).", "Together these used 20 vCPU-minutes."]}}